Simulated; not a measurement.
{"formula": "Y3Pd2Zn", "space_group": "P4/mmm", "property": "orbital make-up of the electronic states", "method": {"name": "r²SCAN, with Löwdin's projections of the states", "program": "our DFT code", "known_error": "In our tests on 61 crystals, our DFT code and VASP agreed within 0.05 eV on a centre and 1 point on a share nine times in ten, but another choice of orbitals often changes a share by 10 to 60% of itself, and typically moves a centre by 0.1 eV, or by 0.3 for an early metal's d and 0.7 for a metal's p."}, "notes": ["Our DFT code projects the states on free atoms' orbitals, made orthogonal by Löwdin's method, and our own script averages over energy, so counts and shares are approximate.", "A shell's centre is the mean energy of the middle 80% of its filled states, over all its element's atoms, and its marks are the means around their 10% and 90% points. Its count includes its share of the bonds, so a formally empty shell has one too.", "In our tests against measurement (in arXiv:1505.05245 and arXiv:2007.11150), r²SCAN put the d states of Zn and Cd 1.6 to 3.2 eV too high.", "Energies are from the Fermi level, and states are counted down to −12 eV, or −17 for Y 4d and Zn 3d. A shell may have gaps between its marks, so its centre is a mean and needn't be a level. Weight in a distant band can pull a mark far out, and the centre too.", "Densities of states are of both spins, and are converged to about 5%, except beside narrow peaks and in dips. Those at the Fermi level are averaged over about 0.1 eV, so beside a steep edge they take in its tail.", "The rest of the states lies in shells that aren't named, such as most elements' outer s, or in no orbital, as between the atoms. Most metals' empty p shells aren't projected on, so their neighbours' counts and shares take in part of that weight.", "The d shell of Y is wide enough to take in part of the neighbours' states, so its weight in the filled states and at the Fermi level can be too high."], "structure": {"cell": {"a": 3.538, "c": 10.43}, "sites": [["Y", "1a", 0, 0, 0], ["Y", "2g", 0, 0, 0.329], ["Pd", "2h", 0.5, 0.5, 0.1659], ["Zn", "1d", 0.5, 0.5, 0.5]], "relaxed_in": "r²SCAN", "starting_structure": "a calculated one from the Alexandria database"}, "values": {"filled_shells": {"Y 4d": {"electrons_per_atom": 2.2, "centre_eV": -2.16, "lower_mark_eV": -4.3, "upper_mark_eV": -0.3}, "Pd 4d": {"electrons_per_atom": 9.3, "centre_eV": -3.4, "lower_mark_eV": -4.1, "upper_mark_eV": -2.5}, "Zn 3d": {"electrons_per_atom": 9.9, "centre_eV": -7.32, "lower_mark_eV": -7.4, "upper_mark_eV": -7.2}}, "states_at_the_fermi_level_per_eV_per_atom": 0.62, "mean_states_per_eV_per_atom_in_ranges_from_the_fermi_level": {"−1.5 to 0 eV": 0.53, "−0.3 to 0 eV": 0.56, "0 to 0.3 eV": 0.63, "0 to 1.5 eV": 0.8}, "shares_at_the_fermi_level_percent": {"Y 4d": 60, "Pd 4d": 10, "the rest": 30}, "states_at_the_fermi_level_per_eV_per_atom_of_its_element": {"Y 4d": 0.73, "Pd 4d": 0.19, "Zn 3d": 0.014}}, "ground_state": {"method": "r²SCAN", "program": "our DFT code", "energy_above_hull_meV_per_atom": 20, "magnetic_order": "none"}, "notes_on_the_results": {"notes": ["Within 1.5 eV of the Fermi level the density of states, per eV and atom and averaged over about 0.1 eV, is highest (1.20) at +1.15 eV. It stays above half of that from −0.08 to +1.43 eV. Within 1.5 eV of the Fermi level it is lowest (0.46) at −1.15 eV."]}, "run_times": {"this_property": ["Our DFT code, r²SCAN single point with density of states (6 atoms, 400 k-points, 2,527-point k-mesh for the density of states): 37 s on 4 vCPUs (AMD EPYC)."]}}